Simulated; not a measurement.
{"formula": "CaIn2Ga4", "space_group": "Cmcm", "property": "optical response and colour of a metal", "method": {"name": "r²SCAN", "program": "dft", "known_error": "In our tests on 21 metals, its reflectance near 633 nm missed the measured one by 4 percentage points in the median, but by 19 to 28 in copper, TiN and AuAl₂, and in an earlier test by 38 in VN."}, "notes": ["The spectrum is that of independent particles, without local fields or spin–orbit coupling. The free electrons' damping isn't calculated, but taken as 0.1 eV. The transitions between bands are smeared by 0.1 eV, and their lifetimes, which would smooth peaks and dips, are left out.", "A reflectance is a flat surface's at normal incidence, and the colour is that of its mirror reflection in daylight. They and ε are means over polarisations. The film is free-standing and has that mean ε, and the sunlight is AM1.5G. The sphere is far smaller than the wavelength, and a value for a range is a mean over photon energy.", "The lowest plasmon is taken as the first energy at which ε₁ rises through zero with an ε₂ under 2, or under 5 if that zero is sharp. The strongest peak of energy loss can lie far higher. Over 8 eV ε₁ often grazes zero, so the plasmon can be many eV wide, and another zero could have counted. Its energy hasn't been tested against measurement."], "structure": {"cell": {"a": 15.991, "b": 6.208, "c": 6.292}, "sites": [["Ca", "4c", 0, 0.2496, 0.25], ["In", "8e", 0.1768, 0, 0], ["Ga", "8e", 0.342, 0, 0], ["Ga", "8g", 0.0762, 0.7415, 0.25]], "relaxed_in": "r²SCAN", "starting_structure": "a calculated one from the Alexandria database"}, "values": {"unscreened_plasma_energy_of_free_electrons_eV": 4.82, "least_unscreened_plasma_energy_over_polarisations_eV": 2.41, "polarisation_of_plasmon_and_onset": "along c", "lowest_plasmon_eV": 12.57, "interband_onset_eV": null, "reflectance_percent": {"450 nm": 67, "550 nm": 68, "633 nm": 67, "650 nm": 66}, "permittivity_at_633_nm": {"ε1": -4.7, "ε2": 39}, "interband_ε2": {"0.5 eV": 32, "0.75 eV": 16, "1 eV": 27, "1.25 eV": 39, "1.5 eV": 43, "2 eV": 37, "3 eV": 17, "5 eV": 4.9}, "plasmonic_quality_−ε1/ε2_at_633_nm": 0.12, "colour_CIELAB": {"L*": 86, "a*": -1, "b*": 0, "C*": 1}, "sunlight_absorbed_by_an_opaque_piece_percent": 34, "daylight_through_a_10_nm_film_percent": 12, "width_of_hyperbolic_range_eV": 0.13, "absorption_of_a_small_sphere_in_water_um2_per_um3": {"400 to 700 nm": 9.9, "700 to 1350 nm": 3.2}, "mean_interband_ε2_from_800_to_2500_nm": 30}, "ground_state": {"method": "r²SCAN", "program": "dft", "energy_above_hull_meV_per_atom": 33, "magnetic_order": "none"}, "notes_on_the_results": {"notes": ["The free electrons' plasma energy is 4.82 eV (2.4 along a, 5.6 along b and 5.7 along c). The plasmon is given for light polarised along c, where the crystal conducts best. That polarisation's ε₁ first rises through zero at 0.95 eV, but with an ε₂ of 30 that is too damped to count as a plasmon. The lowest zero that is sharp, or has little loss, is the plasmon at 12.57 eV.", "Up to 8 eV, the mean ε₂ of the transitions between bands has a local peak of 43 at 1.4 eV. For light polarised along c, the ε₂ of the transitions between bands is already over 1 at 0.3 eV, the lowest energy that is looked at, so no onset is given. A clear window, in which it stays under 1 just above the plasmon, is looked for only where the plasmon lies under 5 eV.", "At 633 nm, by axis, ε is 8.7 + 48i along a, −12 + 35i along b and −11 + 33i along c. Depending on the polarisation, it reflects 64% along a, 68% along b and 68% along c, a contrast of 4 points.", "The absorption of a small sphere of it in water has no strong, clear peak between 0.5 and 5 eV, but rises to 74 μm² per μm³ by 5 eV. The sphere's plasmon needs ε₁ near −3.5 and a small ε₂.", "From 0.68 eV to 0.81 eV the crystal is hyperbolic: ε₁ is negative for one polarisation and positive for another, and in both larger in size than ε₂. The loss matters least at 0.75 eV, where ε is 26 + 17i along a, −33 + 22i along b and −26 + 25i along c. Its lower end is set by the positive ε₁, and just beyond it ε is 19 + 20i along a. Its upper end is set by the negative ε₁, and just beyond it ε is −20 + 21i along b.", "The remaining notes are on the crystal's structure and ground state.", "The crystal's relaxation began in space group C2/c with 14 atoms in the primitive cell, and ended within 0.03 Å of the higher symmetry of space group Cmcm."]}, "run_times": {"this_property": ["r²SCAN single point with independent-particle optics (14 atoms, 192 k-points, 188 bands, k·p interpolation between the k-points): 73 s on 16 vCPUs (AMD EPYC)."]}}